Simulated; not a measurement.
{"formula": "AgCu4F7", "space_group": "Imm2", "property": "altermagnetism and spin splitting", "method": {"name": "r²SCAN+U (U = 3 eV on Cu)", "program": "dft", "known_error": "Its classing of a given order agreed with a second analysis for all 137 antiferromagnets in our tests, so it is as sure as the calculated order and structure."}, "notes": ["The remaining notes are on the crystal's structure and ground state.", "In our tests on five chlorides and bromides, the gap in r²SCAN with a U was up to 1.5 eV too narrow. We have tested no fluoride, whose gap may be several eV too narrow.", "r²SCAN+U can choose the wrong magnetic order, or give one to a crystal that really has none.", "Where Cu is beyond divalent, the gap and the moments can be false: r²SCAN with a U gave both to LaCuO₃, whose films are paramagnetic metals (Wang et al., arXiv:2504.07369, 2025)."], "caution": "The crystal's structure or ground state is in some doubt; see the notes after the results.", "structure": {"cell": {"a": 3.876, "b": 16.15, "c": 4.746}, "sites": [["Ag", "2a", 0, 0, 0], ["Cu", "4d", 0, 0.2425, 0.4737], ["Cu", "4d", 0, 0.4241, 0.1446], ["F", "2b", 0, 0.5, 0.8284], ["F", "4d", 0, 0.1278, 0.4849], ["F", "4d", 0, 0.2562, -0.0214], ["F", "4d", 0, 0.3586, 0.4772]], "relaxed_in": "r²SCAN+U (U = 3 eV on Cu)", "starting_structure": "a calculated one from the Alexandria database"}, "values": {"is_altermagnet": false, "largest_spin_moment_within_a_sphere_μB": 0.75, "best_other_order_less_best_altermagnet_meV_per_magnetic_atom": -29}, "ground_state": {"method": "r²SCAN+U", "program": "dft", "energy_above_hull_meV_per_atom": 136, "magnetic_order": "antiferromagnetic"}, "notes_on_the_results": {"notes": ["In the calculated order, spins are opposed in half of the Cu1–Cu1 pairs at 3.07 Å and in all at 3.88 Å. An element's sites are numbered as they come in the structure. The real crystal's pattern can be another.", "It isn't an altermagnet, since a translation takes one spin's atoms to the other's, which makes the two spins' bands the same at every k-point. Of the orders that were searched, the best altermagnet lies 29 meV per magnetic atom higher. That compares the best order of each sort on the structure and k-points of the search's rougher runs, and so leaves out what each gains by relaxing.", "The remaining notes are on the crystal's structure and ground state.", "The lowest calculated mixture of competing phases rests on the fitted energy of Cu, with which that metal's compounds are usually off by 0.1 eV for each of its atoms, and seldom by over 0.3. Alloys and other metal-rich compounds of Cu are left out in r²SCAN+U, and one of them might lower the mixture."]}}